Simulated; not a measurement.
{"formula": "K3TlLa2O6", "space_group": "C2/m", "property": "relaxed structure and formation energy", "method": {"name": "r²SCAN", "program": "dft", "known_error": "On oxides and halides in our tests, it missed measured formation enthalpies by 0.07 eV per atom and volumes by 1% on average. Its competing phases and elements may have used any of our builds. Put on one zero, their energies agreed within 0.13 meV per atom in nine of ten, but about one magnetic run in fifty ended in another state."}, "notes": ["A learned potential took the relaxation's first steps, and DFT finished it. No distortion of lower symmetry was looked for, except any that an order of spins or orbitals brings, so the crystal may be unstable against one.", "The values with spin–orbit coupling rest on a further run, with no atom moved. All the others leave it out.", "The hull is built from a list of measured and predicted phases of these elements, in the same method. Most of those were relaxed by a learned potential and then loosely by DFT, which in a few left the potential's cell as it was.", "Without spin–orbit coupling, which lowers free atoms of Tl, Pb, Bi and Po, the cohesive energy is too high.", "A label such as K1 counts that element's sites, in the structure's order.", "Our list of phases has no other structure of this formula, so none was compared.", "The gap in r²SCAN is typically 20 to 30% too narrow, by our tests."], "values": {"formation_energy_eV_per_atom": -2.264, "energy_above_hull_meV_per_atom": 40, "cohesive_energy_eV_per_atom": 4.73, "band_gap_eV": 2.34, "gap_is_direct": false, "least_direct_gap_eV": 2.4, "density_g_per_cm3": 5.45, "volume_Å3_per_atom": 17.66, "magnetic_order": "none", "formation_energy_with_spin_orbit_eV_per_atom": -2.257, "band_gap_with_spin_orbit_eV": 2.32, "least_direct_gap_with_spin_orbit_eV": 2.37, "dimensions_of_bonding": 3, "is_polar": false, "nearest_neighbours_Å": {"Tl–O": 2.37, "La–O": 2.45, "K–O": 2.76}, "neighbours": {"K1": "6 O (4 at 2.80 and 2 at 2.85 Å) [KO₆ octahedron, angles 78 to 102°]", "K2": "6 O (2 at 2.76, 2 at 2.78 and 2 at 2.90 Å) [KO₆ octahedron, angles 79 to 102°]", "Tl": "6 O (2 at 2.37 and 4 at 2.39 Å) [TlO₆ octahedron, angles 84 to 96°]", "La": "6 O at 2.45 Å [LaO₆ octahedron, angles 82 to 97°]", "O1": "1 Tl at 2.37 Å, 2 La at 2.45 Å and 3 K (2 at 2.76 and 1 at 2.85 Å)", "O2": "1 Tl at 2.39 Å, 2 La at 2.45 Å and 3 K (1 at 2.78, 1 at 2.80 and 1 at 2.90 Å)"}, "shortest_distances_of_other_pairs_Å": {"K–K": 3.47, "La–La": 3.61, "Tl–La": 3.61, "K–Tl": 3.72, "K–La": 3.75}, "lowest_mixture_of_other_formulas": [{"formula": "KLaO2", "space_group": "R-3m", "share_of_atoms": 0.667, "formation_energy_eV_per_atom": -2.865, "structure_is_from": "the Materials Project"}, {"formula": "KTlO2", "space_group": "R-3m", "share_of_atoms": 0.333, "formation_energy_eV_per_atom": -1.182, "structure_is_from": "the Materials Project"}], "energy_above_that_mixture_meV_per_atom": 40}, "structure": {"cell": {"a": 6.259, "b": 10.845, "c": 6.576, "beta": 108.31}, "sites": [["K", "2a", 0, 0, 0], ["K", "4g", 0, 0.34, 0], ["Tl", "2d", 0, 0.5, 0.5], ["La", "4h", 0, 0.1672, 0.5], ["O", "4i", 0.2403, 0, 0.6965], ["O", "8j", 0.2285, 0.3373, 0.6987]], "relaxed_in": "r²SCAN", "before_relaxation": {"source": "a calculated one from the Alexandria database", "space_group": "C2/m", "cell": {"a": 6.307, "b": 10.928, "c": 6.657, "beta": 108.24}, "sites": [["K", "2a", 0, 0, 0], ["K", "4g", 0, 0.3396, 0], ["Tl", "2d", 0, 0.5, 0.5], ["La", "4h", 0, 0.1671, 0.5], ["O", "4i", 0.2361, 0, 0.696], ["O", "8j", 0.2301, 0.3353, 0.6974]]}}, "notes_on_the_results": {"notes": ["Through its 6 O, Tl shares edges with 6 La. Through its 6 O, La shares edges with 3 Tl and 3 La. That count leaves out K.", "The formation energy is relative to bcc K, hcp Tl, double hcp La and O₂ molecules.", "No moments survive from a start with parallel spins.", "The band gap is indirect, from a point near k = (0.5, 0, −0.57) to Γ. The least direct gap lies at Γ. Here k is in the reciprocal axes of the conventional cell."]}, "run_times": {"relaxation_and_ground_state": ["The learned potential PET-MAD, first guess at the structure, which DFT may not use (12 atoms): 11 s on 4 vCPUs (Intel Xeon).", "r²SCAN single point, 3 runs (12 atoms): from 7 s (30 k-points) to 23 s (192 k-points) on 4 vCPUs (Intel Xeon), summing to 41 s.", "r²SCAN relaxation (12 atoms, 45 k-points, 5 steps): 13 s on 4 vCPUs (Intel Xeon).", "r²SCAN single point with band energies (12 atoms, 45 k-points, bands at 119 k-points): 10 s on 16 vCPUs (Intel Xeon).", "r²SCAN single point with band energies, 2 runs (12 atoms, 45 k-points): 7 s (bands at 10 k-points) and 28 s (bands at 58 k-points) on 4 vCPUs (Intel Xeon).", "r²SCAN+SOC single point with band energies (12 atoms, 30 k-points, bands at 13 k-points): 13 s on 16 vCPUs (Intel Xeon).", "Together these used 13 vCPU-minutes."]}}